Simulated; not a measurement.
{"formula": "(NH4)2CrF6", "space_group": "P-3m1", "property": "Bader charges", "method": {"name": "r²SCAN+U+rVV10 (U = 1 eV on Cr), with Bader's analysis of the density", "program": "our DFT code", "known_error": "In our tests on over 100 crystals, our DFT code's and VASP's mean charges of an element differed by 0.01 e in the median, and by about 0.3 e at most, in perchlorates, where our DFT code's match a calculation with all the electrons."}, "notes": ["A Bader charge is not an oxidation state: in a salt it's usually smaller, and in an alloy it also counts how the atoms share the space.", "Our own script averages the atoms' charges, and gives any maximum of the density on a bond between two like atoms of a non-metal or metalloid to those atoms.", "The remaining notes are on the crystal's structure and ground state.", "In our tests on five chlorides and bromides, the gap in r²SCAN with a U was up to 1.5 eV too narrow. We have tested no fluoride, whose gap may be several eV too narrow.", "r²SCAN+U+rVV10 can choose the wrong magnetic order, or give one to a crystal that really has none."], "caution": "The crystal's structure or ground state is in some doubt; see the notes after the results.", "values": {"mean_charges_e": {"N": -1.13, "H": 0.51, "Cr": 2.33, "F": -0.69}, "mean_basin_volumes_Å3": {"N": 13.6, "H": 2.3, "Cr": 6.3, "F": 13.7}}, "structure": {"cell": {"a": 5.787, "c": 4.605}, "sites": [["N", "2d", "1/3", "2/3", 0.2956], ["H", "2d", "1/3", "2/3", 0.0736], ["H", "6i", 0.2373, 0.7627, 0.3702], ["Cr", "1a", 0, 0, 0], ["F", "6i", 0.15, 0.85, 0.7737]], "relaxed_in": "r²SCAN+U+rVV10 (U = 1 eV on Cr)", "starting_structure": "a calculated one from the Open Quantum Materials Database"}, "ground_state": {"method": "r²SCAN+U+rVV10", "program": "our DFT code", "energy_above_hull_meV_per_atom": 60, "magnetic_order": "ferromagnetic", "kind_of_order_is_decided_in_this_method": false}, "notes_on_the_results": {"notes": ["The remaining notes are on the crystal's structure and ground state.", "The magnetic order is undecided, since the lowest states are too close to rank with confidence.", "The gap depends on the order: in r²SCAN+U+rVV10 and on the same k-points, another state, with opposed spins and no net moment, has a gap that is 0.12 eV wider."]}, "run_times": {"this_property": ["Our DFT code, r²SCAN+U+rVV10 single point with Bader charges (17 atoms, 384 k-points, spin-polarised): 16 s on 16 vCPUs (Intel Xeon)."]}}